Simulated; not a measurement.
{"material": "amorphous Si₀.₈Zr₀.₂O₁.₄₅N₀.₃₆ on 4H-SiC", "family": "amorphous insulators on GaN and silicon carbide", "design": {"channel": "4H-SiC", "host": "Si", "guest": "Zr", "share": 0.2, "nitrogen": 0.2}, "what": "one periodic stack of amorphous Si₀.₈Zr₀.₂O₁.₄₅N₀.₃₆ and 4H-SiC(0001), with two interfaces", "formula": "Zr8C120H24N16O66Si151", "method": "Quenched from the melt with the learned potential PET-MAD, and partly relaxed in r²SCAN with the channel's inner planes held. The barriers use this stack's line-up, HSE06 edges for the channel, and dielectric-dependent PBE0 edges for the vibrating glass. The channel is two mirrored halves, whose backs are capped with hydrogen and face each other across a gap.", "check_against_measurements": {"summary": "Barriers for holes were compared with 18 photoemission values from three groups, mostly of simple oxides on GaN. A change of insulator within one group's values was 0.63 eV off, against 1.03 eV for predicting no change, but among the metal oxides alone it was hardly better than predicting no change. Barriers for electrons failed the same check (1.6 eV off, no better than no change), and oxynitrides, the interface's own dipole and the other properties are unchecked.", "properties": {"barrier for holes": {"bar": "missed, with an error in a change of 0.63 eV, where 0.5 was allowed and predicting no change gives 1.03", "least_change_taken_as_resolved": "0.65 eV"}}, "failed": {"barrier for electrons": "an error in a change of 1.63 eV, against a bar of 0.50 and 1.60 for predicting no change"}}, "known_limit": "Against 12 measured cases on GaN and SiC, ten of this method's conduction edges were within about 0.8 eV, as often high as low. MgO's was about 3 eV too low, and that of an oxide of Al and Ti 1.5 eV too high. So a change in the barrier for electrons between insulators was no better than predicting none.", "caveats": ["By our own rule, a cell is partly crystallised if its cations' strongest Bragg peak is over half a perfect crystal's. Glassy ones have 0.15 to 0.4 of it, and some lie between.", "The hybrid's gaps of these glasses can miss those of real films by about 2 eV either way. Silica's is 9.9 eV against a measured 8.9 (Afanas'ev and Stesmans, 2000), and MgO's barriers on GaN are 2.3 eV for holes and 0.1 for electrons, against a measured 1.2 and 2.8 (Supardan and colleagues, 2019)."], "against_photoemission": "This very pair wasn't compared. In the check's SiO₂ on 4H-SiC, the insulator's conduction edge over the channel's valence edge is 0.13 eV above one group's measured value, and the barrier for holes is 0.88 eV above one group's measured value. Nitrogen moves the valence edge, and this design may miss by another amount.", "quench_ps": 13.8, "partly_crystallised": false, "strongest_bragg_peak_of_the_cations": 0.186, "barriers_ev": {"electrons": 2.55, "holes": 1.093}, "r2scan_gap_at_one_k_point_ev": 2.048, "largest_force_left_ev_angstrom": 0.067, "structure_from_learned_potential": {"lattice_angstrom": [[9.228, 5.328, 0.0], [-9.228, 5.328, 0.0], [0.0, 0.0, 46.172]], "sites_fractional": [["Si", 0.0032, 0.5044, 0.594], ["Si", 0.1613, 0.8393, 0.5931], ["Si", 0.9951, 0.0017, 0.5923], ["Si", 0.1603, 0.3329, 0.5955], ["Si", 0.3289, 0.6717, 0.5938], ["Si", 0.3299, 0.1645, 0.591], ["Si", 0.4873, 0.493, 0.5934], ["Si", 0.6718, 0.83, 0.593], ["Si", 0.499, 0.0008, 0.5951], ["Si", 0.6605, 0.3381, 0.5947], ["Si", 0.8297, 0.6619, 0.5926], ["Si", 0.8264, 0.1639, 0.5937], ["C", 0.164, 0.6719, 0.5797], ["C", 0.332, 0.9984, 0.5797], ["C", 0.1631, 0.168, 0.5803], ["C", 0.3254, 0.5008, 0.5808], ["C", 0.5023, 0.8339, 0.581], ["C", 0.4955, 0.3329, 0.5784], ["C", 0.6609, 0.6589, 0.5801], ["C", 0.8301, 0.0007, 0.5788], ["C", 0.6623, 0.1698, 0.5813], ["C", 0.8327, 0.4975, 0.5805], ["C", 0.993, 0.8329, 0.5795], ["C", 0.9957, 0.3328, 0.5811], ["Si", 0.1663, 0.6677, 0.5389], ["Si", 0.3336, 0.9994, 0.5389], ["Si", 0.1659, 0.1675, 0.539], ["Si", 0.3316, 0.4999, 0.5394], ["Si", 0.5006, 0.8335, 0.5395], ["Si", 0.4998, 0.3335, 0.5384], ["Si", 0.6653, 0.6649, 0.539], ["Si", 0.8326, 0.0002, 0.5385], ["Si", 0.6656, 0.1674, 0.5396], ["Si", 0.8332, 0.499, 0.5392], ["Si", 0.9987, 0.833, 0.5387], ["Si", 0.9994, 0.3333, 0.5395], ["C", 0.1667, 0.5, 0.5255], ["C", 0.3333, 0.8333, 0.5255], ["C", 0.1667, 1.0, 0.5255], ["C", 0.3333, 0.3333, 0.5255], ["C", 0.5, 0.6667, 0.5255], ["C", 0.5, 0.1667, 0.5255], ["C", 0.6667, 0.5, 0.5255], ["C", 0.8333, 0.8333, 0.5255], ["C", 0.6667, 1.0, 0.5255], ["C", 0.8333, 0.3333, 0.5255], ["C", 0.0, 0.6667, 0.5255], ["C", 0.0, 0.1667, 0.5255], ["Si", 0.1667, 0.5, 0.4845], ["Si", 0.3333, 0.8333, 0.4845], ["Si", 0.1667, 1.0, 0.4845], ["Si", 0.3333, 0.3333, 0.4845], ["Si", 0.5, 0.6667, 0.4845], ["Si", 0.5, 0.1667, 0.4845], ["Si", 0.6667, 0.5, 0.4845], ["Si", 0.8333, 0.8333, 0.4845], ["Si", 0.6667, 1.0, 0.4845], ["Si", 0.8333, 0.3333, 0.4845], ["Si", 0.0, 0.6667, 0.4845], ["Si", 0.0, 0.1667, 0.4845], ["C", 0.1667, 0.6667, 0.4708], ["C", 0.3333, 0.0, 0.4708], ["C", 0.1667, 0.1667, 0.4708], ["C", 0.3333, 0.5, 0.4708], ["C", 0.5, 0.8333, 0.4708], ["C", 0.5, 0.3333, 0.4708], ["C", 0.6667, 0.6667, 0.4708], ["C", 0.8333, 0.0, 0.4708], ["C", 0.6667, 0.1667, 0.4708], ["C", 0.8333, 0.5, 0.4708], ["C", 0.0, 0.8333, 0.4708], ["C", 0.0, 0.3333, 0.4708], ["Si", 0.1667, 0.6667, 0.4299], ["Si", 0.3333, 0.0, 0.4299], ["Si", 0.1667, 0.1667, 0.4299], ["Si", 0.3333, 0.5, 0.4299], ["Si", 0.5, 0.8333, 0.4299], ["Si", 0.5, 0.3333, 0.4299], ["Si", 0.6667, 0.6667, 0.4299], ["Si", 0.8333, 0.0, 0.4299], ["Si", 0.6667, 0.1667, 0.4299], ["Si", 0.8333, 0.5, 0.4299], ["Si", 0.0, 0.8333, 0.4299], ["Si", 0.0, 0.3333, 0.4299], ["C", 1.0, 0.5, 0.4164], ["C", 0.1667, 0.8333, 0.4164], ["C", 0.0, 0.0, 0.4164], ["C", 0.1667, 0.3333, 0.4164], ["C", 0.3333, 0.6667, 0.4164], ["C", 0.3333, 0.1667, 0.4164], ["C", 0.5, 0.5, 0.4164], ["C", 0.6667, 0.8333, 0.4164], ["C", 0.5, 1.0, 0.4164], ["C", 0.6667, 0.3333, 0.4164], ["C", 0.8333, 0.6667, 0.4164], ["C", 0.8333, 0.1667, 0.4164], ["Si", 1.0, 0.5, 0.3754], ["Si", 0.1667, 0.8333, 0.3754], ["Si", 0.0, 0.0, 0.3754], ["Si", 0.1667, 0.3333, 0.3754], ["Si", 0.3333, 0.6667, 0.3754], ["Si", 0.3333, 0.1667, 0.3754], ["Si", 0.5, 0.5, 0.3754], ["Si", 0.6667, 0.8333, 0.3754], ["Si", 0.5, 1.0, 0.3754], ["Si", 0.6667, 0.3333, 0.3754], ["Si", 0.8333, 0.6667, 0.3754], ["Si", 0.8333, 0.1667, 0.3754], ["C", 0.1667, 0.6667, 0.3617], ["C", 0.3333, 0.0, 0.3617], ["C", 0.1667, 0.1667, 0.3617], ["C", 0.3333, 0.5, 0.3617], ["C", 0.5, 0.8333, 0.3617], ["C", 0.5, 0.3333, 0.3617], ["C", 0.6667, 0.6667, 0.3617], ["C", 0.8333, 0.0, 0.3617], ["C", 0.6667, 0.1667, 0.3617], ["C", 0.8333, 0.5, 0.3617], ["C", 0.0, 0.8333, 0.3617], ["C", 0.0, 0.3333, 0.3617], ["H", 0.1667, 0.6667, 0.3386], ["H", 0.3333, 0.0, 0.3386], ["H", 0.1667, 0.1667, 0.3386], ["H", 0.3333, 0.5, 0.3386], ["H", 0.5, 0.8333, 0.3386], ["H", 0.5, 0.3333, 0.3386], ["H", 0.6667, 0.6667, 0.3386], ["H", 0.8333, 0.0, 0.3386], ["H", 0.6667, 0.1667, 0.3386], ["H", 0.8333, 0.5, 0.3386], ["H", 0.0, 0.8333, 0.3386], ["H", 0.0, 0.3333, 0.3386], ["Si", 0.9911, 0.4864, 0.9973], ["Si", 0.1663, 0.8327, 0.0005], ["Si", 0.0111, 0.0126, 0.0031], ["Si", 0.1761, 0.3419, 0.0014], ["Si", 0.3351, 0.6689, 0.0005], ["Si", 0.3379, 0.1722, 0.001], ["Si", 0.5024, 0.5093, 0.9992], ["Si", 0.679, 0.8608, 0.0], ["Si", 0.4984, 0.0069, 0.9987], ["Si", 0.665, 0.3369, 1.0], ["Si", 0.8412, 0.6802, 0.9988], ["Si", 0.8191, 0.1427, 0.0017], ["C", 0.1617, 0.6604, 0.0119], ["C", 0.3324, 0.0011, 0.0137], ["C", 0.1763, 0.1762, 0.0152], ["C", 0.338, 0.507, 0.0151], ["C", 0.501, 0.8403, 0.0123], ["C", 0.5028, 0.3414, 0.0138], ["C", 0.6715, 0.6787, 0.0105], ["C", 0.8437, 0.0009, 0.0181], ["C", 0.6662, 0.1693, 0.0135], ["C", 0.8347, 0.5048, 0.0112], ["C", 0.0052, 0.8402, 0.0142], ["C", 0.9953, 0.3243, 0.0116], ["Si", 0.1651, 0.6647, 0.0539], ["Si", 0.3332, 1.0, 0.0546], ["Si", 0.1687, 0.1685, 0.0555], ["Si", 0.3343, 0.5009, 0.0552], ["Si", 0.5001, 0.8347, 0.0541], ["Si", 0.5003, 0.335, 0.0546], ["Si", 0.6676, 0.6694, 0.0536], ["Si", 0.8348, 0.9998, 0.0569], ["Si", 0.6663, 0.1671, 0.0546], ["Si", 0.8339, 0.5011, 0.0537], ["Si", 0.0006, 0.8343, 0.0549], ["Si", 0.9986, 0.3314, 0.054], ["C", 0.1667, 0.5, 0.068], ["C", 0.3333, 0.8333, 0.068], ["C", 0.1667, 1.0, 0.068], ["C", 0.3333, 0.3333, 0.068], ["C", 0.5, 0.6667, 0.068], ["C", 0.5, 0.1667, 0.068], ["C", 0.6667, 0.5, 0.068], ["C", 0.8333, 0.8333, 0.068], ["C", 0.6667, 1.0, 0.068], ["C", 0.8333, 0.3333, 0.068], ["C", 0.0, 0.6667, 0.068], ["C", 0.0, 0.1667, 0.068], ["Si", 0.1667, 0.5, 0.1091], ["Si", 0.3333, 0.8333, 0.1091], ["Si", 0.1667, 1.0, 0.1091], ["Si", 0.3333, 0.3333, 0.1091], ["Si", 0.5, 0.6667, 0.1091], ["Si", 0.5, 0.1667, 0.1091], ["Si", 0.6667, 0.5, 0.1091], ["Si", 0.8333, 0.8333, 0.1091], ["Si", 0.6667, 1.0, 0.1091], ["Si", 0.8333, 0.3333, 0.1091], ["Si", 0.0, 0.6667, 0.1091], ["Si", 0.0, 0.1667, 0.1091], ["C", 0.1667, 0.6667, 0.1227], ["C", 0.3333, 0.0, 0.1227], ["C", 0.1667, 0.1667, 0.1227], ["C", 0.3333, 0.5, 0.1227], ["C", 0.5, 0.8333, 0.1227], ["C", 0.5, 0.3333, 0.1227], ["C", 0.6667, 0.6667, 0.1227], ["C", 0.8333, 0.0, 0.1227], ["C", 0.6667, 0.1667, 0.1227], ["C", 0.8333, 0.5, 0.1227], ["C", 0.0, 0.8333, 0.1227], ["C", 0.0, 0.3333, 0.1227], ["Si", 0.1667, 0.6667, 0.1636], ["Si", 0.3333, 0.0, 0.1636], ["Si", 0.1667, 0.1667, 0.1636], ["Si", 0.3333, 0.5, 0.1636], ["Si", 0.5, 0.8333, 0.1636], ["Si", 0.5, 0.3333, 0.1636], ["Si", 0.6667, 0.6667, 0.1636], ["Si", 0.8333, 0.0, 0.1636], ["Si", 0.6667, 0.1667, 0.1636], ["Si", 0.8333, 0.5, 0.1636], ["Si", 0.0, 0.8333, 0.1636], ["Si", 0.0, 0.3333, 0.1636], ["C", 1.0, 0.5, 0.1771], ["C", 0.1667, 0.8333, 0.1771], ["C", 0.0, 0.0, 0.1771], ["C", 0.1667, 0.3333, 0.1771], ["C", 0.3333, 0.6667, 0.1771], ["C", 0.3333, 0.1667, 0.1771], ["C", 0.5, 0.5, 0.1771], ["C", 0.6667, 0.8333, 0.1771], ["C", 0.5, 1.0, 0.1771], ["C", 0.6667, 0.3333, 0.1771], ["C", 0.8333, 0.6667, 0.1771], ["C", 0.8333, 0.1667, 0.1771], ["Si", 1.0, 0.5, 0.2181], ["Si", 0.1667, 0.8333, 0.2181], ["Si", 0.0, 0.0, 0.2181], ["Si", 0.1667, 0.3333, 0.2181], ["Si", 0.3333, 0.6667, 0.2181], ["Si", 0.3333, 0.1667, 0.2181], ["Si", 0.5, 0.5, 0.2181], ["Si", 0.6667, 0.8333, 0.2181], ["Si", 0.5, 1.0, 0.2181], ["Si", 0.6667, 0.3333, 0.2181], ["Si", 0.8333, 0.6667, 0.2181], ["Si", 0.8333, 0.1667, 0.2181], ["C", 0.1667, 0.6667, 0.2318], ["C", 0.3333, 0.0, 0.2318], ["C", 0.1667, 0.1667, 0.2318], ["C", 0.3333, 0.5, 0.2318], ["C", 0.5, 0.8333, 0.2318], ["C", 0.5, 0.3333, 0.2318], ["C", 0.6667, 0.6667, 0.2318], ["C", 0.8333, 0.0, 0.2318], ["C", 0.6667, 0.1667, 0.2318], ["C", 0.8333, 0.5, 0.2318], ["C", 0.0, 0.8333, 0.2318], ["C", 0.0, 0.3333, 0.2318], ["H", 0.1667, 0.6667, 0.255], ["H", 0.3333, 0.0, 0.255], ["H", 0.1667, 0.1667, 0.255], ["H", 0.3333, 0.5, 0.255], ["H", 0.5, 0.8333, 0.255], ["H", 0.5, 0.3333, 0.255], ["H", 0.6667, 0.6667, 0.255], ["H", 0.8333, 0.0, 0.255], ["H", 0.6667, 0.1667, 0.255], ["H", 0.8333, 0.5, 0.255], ["H", 0.0, 0.8333, 0.255], ["H", 0.0, 0.3333, 0.255], ["Si", 0.1038, 0.1599, 0.8084], ["Si", 0.9656, 0.4388, 0.8708], ["Si", 0.8126, 0.8842, 0.8865], ["O", 0.3524, 0.1765, 0.9653], ["O", 0.0327, 0.0518, 0.9681], ["Si", 0.1692, 0.6181, 0.6512], ["O", 0.4971, 0.1974, 0.9159], ["O", 0.6388, 0.3212, 0.9648], ["Si", 0.1087, 0.8595, 0.6617], ["N", 0.1919, 0.1103, 0.7827], ["O", 0.4536, 0.4552, 0.6284], ["O", 0.8113, 0.7316, 0.8929], ["O", 0.2866, 0.924, 0.8355], ["N", 0.2666, 0.7332, 0.7934], ["Zr", 0.5334, 0.1904, 0.8091], ["O", 0.9584, 0.4406, 0.9617], ["O", 0.4341, 0.4842, 0.7117], ["N", 0.6931, 0.8237, 0.63], ["O", 0.7474, 0.0142, 0.7456], ["O", 0.6238, 0.8383, 0.791], ["O", 0.4897, 0.0346, 0.9636], ["Zr", 0.6636, 0.4532, 0.8491], ["O", 0.0439, 0.7914, 0.7874], ["O", 0.722, 0.3687, 0.8156], ["O", 0.6955, 0.7143, 0.7197], ["O", 0.9636, 0.9219, 0.75], ["O", 0.3397, 0.1703, 0.6262], ["O", 0.7432, 0.1921, 0.931], ["O", 0.3133, 0.8173, 0.887], ["O", 0.6453, 0.5659, 0.6717], ["O", 0.7176, 0.6366, 0.8307], ["Si", 0.1232, 0.3433, 0.6658], ["Si", 0.8133, 0.1369, 0.6637], ["O", 0.0294, 0.5253, 0.6294], ["Zr", 0.8251, 0.9206, 0.7217], ["O", 0.6931, 0.1761, 0.6778], ["Si", 0.8253, 0.3384, 0.6881], ["Si", 0.2752, 0.1726, 0.6909], ["O", 0.9787, 0.0125, 0.8809], ["Si", 0.441, 0.203, 0.8828], ["O", 0.17, 0.3971, 0.7344], ["Si", 0.3716, 0.3751, 0.8439], ["O", 0.9854, 0.3983, 0.9045], ["O", 0.3958, 0.6353, 0.7528], ["O", 0.8395, 0.3706, 0.722], ["Si", 0.3417, 0.4734, 0.7405], ["N", 0.953, 0.2926, 0.6766], ["Si", 0.345, 0.5192, 0.9491], ["N", 0.8123, 0.9872, 0.6766], ["N", 0.4059, 0.5507, 0.8444], ["O", 0.953, 0.196, 0.9399], ["Si", 0.3404, 0.8207, 0.8226], ["O", 0.1505, 0.8645, 0.6277], ["O", 0.2875, 0.1671, 0.7255], ["Si", 0.7427, 0.5206, 0.6517], ["Si", 0.6344, 0.9745, 0.7727], ["Si", 0.9262, 0.6728, 0.8882], ["N", 0.4576, 0.3651, 0.875], ["Si", 0.3385, 0.7482, 0.7582], ["O", 0.3354, 0.6518, 0.9653], ["Si", 0.2367, 0.8937, 0.8708], ["O", 0.342, 0.5466, 0.9152], ["O", 0.2094, 0.0075, 0.6792], ["N", 0.6721, 0.1144, 0.7952], ["O", 0.9857, 0.6569, 0.9201], ["O", 0.4318, 0.2774, 0.6757], ["Si", 0.3309, 0.2103, 0.7595], ["Si", 0.1204, 0.0431, 0.8994], ["Si", 0.5705, 0.6189, 0.6962], ["O", 0.3727, 0.3792, 0.7636], ["O", 0.9051, 0.3056, 0.8487], ["Si", 0.4638, 0.3153, 0.6418], ["O", 0.9851, 0.0037, 0.6277], ["Zr", 0.6016, 0.7313, 0.8277], ["N", 0.171, 0.6943, 0.7434], ["O", 0.5124, 0.7245, 0.6846], ["O", 0.1338, 0.5524, 0.8623], ["Zr", 0.3312, 0.6351, 0.8768], ["O", 0.7034, 0.8615, 0.8613], ["N", 0.203, 0.3576, 0.9641], ["O", 0.4875, 0.5193, 0.9636], ["O", 0.1391, 0.728, 0.6715], ["O", 0.8693, 0.7138, 0.9638], ["N", 0.7315, 0.0008, 0.9725], ["O", 0.9761, 0.9826, 0.8104], ["O", 0.816, 0.146, 0.6287], ["Zr", 0.0356, 0.471, 0.7394], ["O", 0.8363, 0.4819, 0.6734], ["Si", 0.7719, 0.0557, 0.9382], ["O", 0.5354, 0.183, 0.8569], ["Si", 0.9103, 0.3309, 0.9342], ["O", 0.4745, 0.9104, 0.7562], ["N", 0.9846, 0.4949, 0.7811], ["Si", 0.0395, 0.94, 0.7813], ["O", 0.942, 0.8306, 0.6687], ["O", 0.0569, 0.9198, 0.9246], ["N", 0.2663, 0.056, 0.8827], ["O", 0.4619, 0.1865, 0.7692], ["O", 0.0621, 0.7946, 0.8697], ["Si", 0.0166, 0.7794, 0.9438], ["Si", 0.4963, 0.1813, 0.95], ["O", 0.4533, 0.81, 0.8421], ["Zr", 0.5217, 0.8302, 0.6492], ["N", 0.6383, 0.3634, 0.6318], ["Si", 0.0949, 0.677, 0.7784], ["O", 0.1959, 0.5156, 0.674], ["O", 0.2028, 0.2466, 0.8366], ["O", 0.4704, 0.3488, 0.8195], ["O", 0.8323, 0.6494, 0.6282], ["N", 0.3234, 0.6881, 0.6307], ["O", 0.1465, 0.3293, 0.631], ["O", 0.1763, 0.1929, 0.9176], ["N", 0.8545, 0.51, 0.8726], ["O", 0.1524, 0.8206, 0.9652], ["Si", 0.1072, 0.1966, 0.9478], ["O", 0.7559, 0.9369, 0.9154], ["Si", 0.855, 0.9009, 0.6502], ["Zr", 0.873, 0.2979, 0.8061], ["O", 0.507, 0.9959, 0.6304], ["O", 0.1731, 0.2405, 0.682], ["O", 0.024, 0.244, 0.7968]]}, "structure_after_r2scan": {"lattice_angstrom": [[9.228, 5.328, 0.0], [-9.228, 5.328, 0.0], [0.0, 0.0, 46.172]], "sites_fractional": [["Si", 0.0054, 0.5029, 0.5938], ["Si", 0.1628, 0.8375, 0.593], ["Si", 0.9968, 0.9999, 0.5922], ["Si", 0.1622, 0.3312, 0.5953], ["Si", 0.3308, 0.6702, 0.5939], ["Si", 0.3316, 0.163, 0.5911], ["Si", 0.4893, 0.4911, 0.5933], ["Si", 0.6735, 0.8286, 0.5929], ["Si", 0.501, 0.9995, 0.595], ["Si", 0.6627, 0.3363, 0.5943], ["Si", 0.8319, 0.6604, 0.5926], ["Si", 0.8287, 0.1629, 0.5937], ["C", 0.1657, 0.6707, 0.5796], ["C", 0.3333, 0.9971, 0.5797], ["C", 0.1648, 0.1665, 0.5802], ["C", 0.3274, 0.4995, 0.5808], ["C", 0.5037, 0.8326, 0.5809], ["C", 0.497, 0.3313, 0.5783], ["C", 0.6628, 0.6575, 0.5801], ["C", 0.832, 0.9998, 0.5788], ["C", 0.6645, 0.1684, 0.5811], ["C", 0.8349, 0.4966, 0.5803], ["C", 0.9947, 0.8316, 0.5794], ["C", 0.9974, 0.3314, 0.581], ["Si", 0.1665, 0.6676, 0.539], ["Si", 0.3338, 0.9991, 0.539], ["Si", 0.1661, 0.1671, 0.5391], ["Si", 0.332, 0.4997, 0.5395], ["Si", 0.5009, 0.8332, 0.5396], ["Si", 0.4999, 0.3332, 0.5384], ["Si", 0.6655, 0.6645, 0.5391], ["Si", 0.8328, 0.0, 0.5386], ["Si", 0.666, 0.1672, 0.5397], ["Si", 0.8336, 0.4987, 0.5392], ["Si", 0.9988, 0.8327, 0.5388], ["Si", 0.9995, 0.333, 0.5396], ["C", 0.1667, 0.5, 0.5255], ["C", 0.3333, 0.8333, 0.5255], ["C", 0.1667, 1.0, 0.5255], ["C", 0.3333, 0.3333, 0.5255], ["C", 0.5, 0.6667, 0.5255], ["C", 0.5, 0.1667, 0.5255], ["C", 0.6667, 0.5, 0.5255], ["C", 0.8333, 0.8333, 0.5255], ["C", 0.6667, 1.0, 0.5255], ["C", 0.8333, 0.3333, 0.5255], ["C", 0.0, 0.6667, 0.5255], ["C", 0.0, 0.1667, 0.5255], ["Si", 0.1667, 0.5, 0.4845], ["Si", 0.3333, 0.8333, 0.4845], ["Si", 0.1667, 1.0, 0.4845], ["Si", 0.3333, 0.3333, 0.4845], ["Si", 0.5, 0.6667, 0.4845], ["Si", 0.5, 0.1667, 0.4845], ["Si", 0.6667, 0.5, 0.4845], ["Si", 0.8333, 0.8333, 0.4845], ["Si", 0.6667, 1.0, 0.4845], ["Si", 0.8333, 0.3333, 0.4845], ["Si", 0.0, 0.6667, 0.4845], ["Si", 0.0, 0.1667, 0.4845], ["C", 0.1667, 0.6667, 0.4708], ["C", 0.3333, 0.0, 0.4708], ["C", 0.1667, 0.1667, 0.4708], ["C", 0.3333, 0.5, 0.4708], ["C", 0.5, 0.8333, 0.4708], ["C", 0.5, 0.3333, 0.4708], ["C", 0.6667, 0.6667, 0.4708], ["C", 0.8333, 0.0, 0.4708], ["C", 0.6667, 0.1667, 0.4708], ["C", 0.8333, 0.5, 0.4708], ["C", 0.0, 0.8333, 0.4708], ["C", 0.0, 0.3333, 0.4708], ["Si", 0.1667, 0.6667, 0.4299], ["Si", 0.3333, 0.0, 0.4299], ["Si", 0.1667, 0.1667, 0.4299], ["Si", 0.3333, 0.5, 0.4299], ["Si", 0.5, 0.8333, 0.4299], ["Si", 0.5, 0.3333, 0.4299], ["Si", 0.6667, 0.6667, 0.4299], ["Si", 0.8333, 0.0, 0.4299], ["Si", 0.6667, 0.1667, 0.4299], ["Si", 0.8333, 0.5, 0.4299], ["Si", 0.0, 0.8333, 0.4299], ["Si", 0.0, 0.3333, 0.4299], ["C", 1.0, 0.5, 0.4164], ["C", 0.1667, 0.8333, 0.4164], ["C", 0.0, 0.0, 0.4164], ["C", 0.1667, 0.3333, 0.4164], ["C", 0.3333, 0.6667, 0.4164], ["C", 0.3333, 0.1667, 0.4164], ["C", 0.5, 0.5, 0.4164], ["C", 0.6667, 0.8333, 0.4164], ["C", 0.5, 1.0, 0.4164], ["C", 0.6667, 0.3333, 0.4164], ["C", 0.8333, 0.6667, 0.4164], ["C", 0.8333, 0.1667, 0.4164], ["Si", 1.0, 0.5, 0.3754], ["Si", 0.1667, 0.8333, 0.3754], ["Si", 0.0, 0.0, 0.3754], ["Si", 0.1667, 0.3333, 0.3754], ["Si", 0.3333, 0.6667, 0.3754], ["Si", 0.3333, 0.1667, 0.3754], ["Si", 0.5, 0.5, 0.3754], ["Si", 0.6667, 0.8333, 0.3754], ["Si", 0.5, 1.0, 0.3754], ["Si", 0.6667, 0.3333, 0.3754], ["Si", 0.8333, 0.6667, 0.3754], ["Si", 0.8333, 0.1667, 0.3754], ["C", 0.1667, 0.6667, 0.3617], ["C", 0.3333, 0.0, 0.3617], ["C", 0.1667, 0.1667, 0.3617], ["C", 0.3333, 0.5, 0.3617], ["C", 0.5, 0.8333, 0.3617], ["C", 0.5, 0.3333, 0.3617], ["C", 0.6667, 0.6667, 0.3617], ["C", 0.8333, 0.0, 0.3617], ["C", 0.6667, 0.1667, 0.3617], ["C", 0.8333, 0.5, 0.3617], ["C", 0.0, 0.8333, 0.3617], ["C", 0.0, 0.3333, 0.3617], ["H", 0.1667, 0.6667, 0.3386], ["H", 0.3333, 0.0, 0.3386], ["H", 0.1667, 0.1667, 0.3386], ["H", 0.3333, 0.5, 0.3386], ["H", 0.5, 0.8333, 0.3386], ["H", 0.5, 0.3333, 0.3386], ["H", 0.6667, 0.6667, 0.3386], ["H", 0.8333, 0.0, 0.3386], ["H", 0.6667, 0.1667, 0.3386], ["H", 0.8333, 0.5, 0.3386], ["H", 0.0, 0.8333, 0.3386], ["H", 0.0, 0.3333, 0.3386], ["Si", 0.9903, 0.4845, 0.9971], ["Si", 0.1646, 0.8302, 0.0003], ["Si", 0.0096, 0.0099, 0.0028], ["Si", 0.1749, 0.339, 0.0012], ["Si", 0.3336, 0.666, 0.0001], ["Si", 0.3363, 0.1695, 0.0008], ["Si", 0.5014, 0.5066, 0.9991], ["Si", 0.6779, 0.8581, 0.9997], ["Si", 0.4971, 0.0042, 0.9987], ["Si", 0.6632, 0.3342, 0.9996], ["Si", 0.8393, 0.6772, 0.9988], ["Si", 0.8185, 0.1413, 0.0015], ["C", 0.1614, 0.659, 0.0118], ["C", 0.3308, 0.9986, 0.0136], ["C", 0.1749, 0.1737, 0.0151], ["C", 0.3369, 0.5046, 0.015], ["C", 0.4994, 0.8376, 0.0121], ["C", 0.5016, 0.3391, 0.0137], ["C", 0.6704, 0.6763, 0.0106], ["C", 0.8427, 0.9991, 0.018], ["C", 0.6652, 0.1675, 0.0134], ["C", 0.8332, 0.5024, 0.0111], ["C", 0.0037, 0.838, 0.0141], ["C", 0.9951, 0.3231, 0.0117], ["Si", 0.1649, 0.6643, 0.0537], ["Si", 0.3327, 0.9994, 0.0544], ["Si", 0.1686, 0.1681, 0.0553], ["Si", 0.334, 0.5004, 0.055], ["Si", 0.4997, 0.834, 0.0539], ["Si", 0.5, 0.3346, 0.0544], ["Si", 0.6674, 0.6692, 0.0535], ["Si", 0.8351, 0.9996, 0.0568], ["Si", 0.6663, 0.1669, 0.0544], ["Si", 0.8335, 0.5005, 0.0535], ["Si", 0.0005, 0.8342, 0.0547], ["Si", 0.9985, 0.3308, 0.0539], ["C", 0.1667, 0.5, 0.068], ["C", 0.3333, 0.8333, 0.068], ["C", 0.1667, 1.0, 0.068], ["C", 0.3333, 0.3333, 0.068], ["C", 0.5, 0.6667, 0.068], ["C", 0.5, 0.1667, 0.068], ["C", 0.6667, 0.5, 0.068], ["C", 0.8333, 0.8333, 0.068], ["C", 0.6667, 1.0, 0.068], ["C", 0.8333, 0.3333, 0.068], ["C", 0.0, 0.6667, 0.068], ["C", 0.0, 0.1667, 0.068], ["Si", 0.1667, 0.5, 0.1091], ["Si", 0.3333, 0.8333, 0.1091], ["Si", 0.1667, 1.0, 0.1091], ["Si", 0.3333, 0.3333, 0.1091], ["Si", 0.5, 0.6667, 0.1091], ["Si", 0.5, 0.1667, 0.1091], ["Si", 0.6667, 0.5, 0.1091], ["Si", 0.8333, 0.8333, 0.1091], ["Si", 0.6667, 1.0, 0.1091], ["Si", 0.8333, 0.3333, 0.1091], ["Si", 0.0, 0.6667, 0.1091], ["Si", 0.0, 0.1667, 0.1091], ["C", 0.1667, 0.6667, 0.1227], ["C", 0.3333, 0.0, 0.1227], ["C", 0.1667, 0.1667, 0.1227], ["C", 0.3333, 0.5, 0.1227], ["C", 0.5, 0.8333, 0.1227], ["C", 0.5, 0.3333, 0.1227], ["C", 0.6667, 0.6667, 0.1227], ["C", 0.8333, 0.0, 0.1227], ["C", 0.6667, 0.1667, 0.1227], ["C", 0.8333, 0.5, 0.1227], ["C", 0.0, 0.8333, 0.1227], ["C", 0.0, 0.3333, 0.1227], ["Si", 0.1667, 0.6667, 0.1636], ["Si", 0.3333, 0.0, 0.1636], ["Si", 0.1667, 0.1667, 0.1636], ["Si", 0.3333, 0.5, 0.1636], ["Si", 0.5, 0.8333, 0.1636], ["Si", 0.5, 0.3333, 0.1636], ["Si", 0.6667, 0.6667, 0.1636], ["Si", 0.8333, 0.0, 0.1636], ["Si", 0.6667, 0.1667, 0.1636], ["Si", 0.8333, 0.5, 0.1636], ["Si", 0.0, 0.8333, 0.1636], ["Si", 0.0, 0.3333, 0.1636], ["C", 1.0, 0.5, 0.1771], ["C", 0.1667, 0.8333, 0.1771], ["C", 0.0, 0.0, 0.1771], ["C", 0.1667, 0.3333, 0.1771], ["C", 0.3333, 0.6667, 0.1771], ["C", 0.3333, 0.1667, 0.1771], ["C", 0.5, 0.5, 0.1771], ["C", 0.6667, 0.8333, 0.1771], ["C", 0.5, 1.0, 0.1771], ["C", 0.6667, 0.3333, 0.1771], ["C", 0.8333, 0.6667, 0.1771], ["C", 0.8333, 0.1667, 0.1771], ["Si", 1.0, 0.5, 0.2181], ["Si", 0.1667, 0.8333, 0.2181], ["Si", 0.0, 0.0, 0.2181], ["Si", 0.1667, 0.3333, 0.2181], ["Si", 0.3333, 0.6667, 0.2181], ["Si", 0.3333, 0.1667, 0.2181], ["Si", 0.5, 0.5, 0.2181], ["Si", 0.6667, 0.8333, 0.2181], ["Si", 0.5, 1.0, 0.2181], ["Si", 0.6667, 0.3333, 0.2181], ["Si", 0.8333, 0.6667, 0.2181], ["Si", 0.8333, 0.1667, 0.2181], ["C", 0.1667, 0.6667, 0.2318], ["C", 0.3333, 0.0, 0.2318], ["C", 0.1667, 0.1667, 0.2318], ["C", 0.3333, 0.5, 0.2318], ["C", 0.5, 0.8333, 0.2318], ["C", 0.5, 0.3333, 0.2318], ["C", 0.6667, 0.6667, 0.2318], ["C", 0.8333, 0.0, 0.2318], ["C", 0.6667, 0.1667, 0.2318], ["C", 0.8333, 0.5, 0.2318], ["C", 0.0, 0.8333, 0.2318], ["C", 0.0, 0.3333, 0.2318], ["H", 0.1667, 0.6667, 0.255], ["H", 0.3333, 0.0, 0.255], ["H", 0.1667, 0.1667, 0.255], ["H", 0.3333, 0.5, 0.255], ["H", 0.5, 0.8333, 0.255], ["H", 0.5, 0.3333, 0.255], ["H", 0.6667, 0.6667, 0.255], ["H", 0.8333, 0.0, 0.255], ["H", 0.6667, 0.1667, 0.255], ["H", 0.8333, 0.5, 0.255], ["H", 0.0, 0.8333, 0.255], ["H", 0.0, 0.3333, 0.255], ["Si", 0.1026, 0.1464, 0.8077], ["Si", 0.9632, 0.4294, 0.8706], ["Si", 0.8078, 0.8738, 0.8867], ["O", 0.3502, 0.1719, 0.965], ["O", 0.0318, 0.0482, 0.9679], ["Si", 0.1741, 0.6149, 0.6511], ["O", 0.4929, 0.1846, 0.9155], ["O", 0.6352, 0.3158, 0.9644], ["Si", 0.1127, 0.8555, 0.6616], ["N", 0.1932, 0.1014, 0.7818], ["O", 0.4564, 0.4522, 0.6284], ["O", 0.8049, 0.7207, 0.8934], ["O", 0.275, 0.9013, 0.8356], ["N", 0.2733, 0.7233, 0.7926], ["Zr", 0.534, 0.1793, 0.8086], ["O", 0.9559, 0.4339, 0.9617], ["O", 0.4419, 0.4771, 0.7112], ["N", 0.6943, 0.8214, 0.6299], ["O", 0.7548, 0.0039, 0.7459], ["O", 0.622, 0.8281, 0.7911], ["O", 0.4881, 0.0299, 0.9636], ["Zr", 0.6595, 0.4404, 0.8488], ["O", 0.051, 0.7817, 0.7866], ["O", 0.7222, 0.3574, 0.8157], ["O", 0.7027, 0.7104, 0.7192], ["O", 0.9707, 0.9097, 0.7489], ["O", 0.3442, 0.1695, 0.6262], ["O", 0.7441, 0.1885, 0.9305], ["O", 0.3051, 0.8011, 0.8872], ["O", 0.6507, 0.5617, 0.6713], ["O", 0.7132, 0.6246, 0.8312], ["Si", 0.1288, 0.3398, 0.6656], ["Si", 0.8177, 0.1338, 0.6638], ["O", 0.0344, 0.5226, 0.6292], ["Zr", 0.8347, 0.9159, 0.7212], ["O", 0.6991, 0.1746, 0.678], ["Si", 0.8318, 0.3359, 0.6882], ["Si", 0.282, 0.1684, 0.6905], ["O", 0.9737, 0.0015, 0.8804], ["Si", 0.4352, 0.1881, 0.8823], ["O", 0.1769, 0.3829, 0.7337], ["Si", 0.3679, 0.3618, 0.8435], ["O", 0.9897, 0.3951, 0.9045], ["O", 0.4021, 0.6248, 0.7522], ["O", 0.8458, 0.3688, 0.722], ["Si", 0.3489, 0.4633, 0.7401], ["N", 0.9589, 0.2881, 0.6769], ["Si", 0.3443, 0.5139, 0.949], ["N", 0.8133, 0.9819, 0.6762], ["N", 0.4017, 0.5372, 0.8439], ["O", 0.9533, 0.1911, 0.9393], ["Si", 0.3351, 0.8032, 0.823], ["O", 0.1525, 0.8613, 0.6276], ["O", 0.2913, 0.1609, 0.725], ["Si", 0.7484, 0.5168, 0.6514], ["Si", 0.637, 0.9645, 0.7722], ["Si", 0.9187, 0.6603, 0.8887], ["N", 0.4521, 0.3497, 0.8745], ["Si", 0.3445, 0.7375, 0.7576], ["O", 0.3327, 0.6461, 0.965], ["Si", 0.2287, 0.8774, 0.8709], ["O", 0.3424, 0.5363, 0.915], ["O", 0.2173, 0.0034, 0.6787], ["N", 0.6741, 0.1059, 0.7944], ["O", 0.9793, 0.647, 0.9207], ["O", 0.4393, 0.273, 0.6756], ["Si", 0.3345, 0.201, 0.7592], ["Si", 0.1155, 0.0326, 0.899], ["Si", 0.5767, 0.6142, 0.696], ["O", 0.3816, 0.3712, 0.7633], ["O", 0.9012, 0.2929, 0.8493], ["Si", 0.4691, 0.3137, 0.6418], ["O", 0.9864, 0.9999, 0.6275], ["Zr", 0.5982, 0.7198, 0.8278], ["N", 0.1756, 0.6802, 0.7429], ["O", 0.5163, 0.7173, 0.6842], ["O", 0.13, 0.5417, 0.8607], ["Zr", 0.3266, 0.6214, 0.8764], ["O", 0.6969, 0.8493, 0.8617], ["N", 0.2028, 0.3522, 0.9638], ["O", 0.4881, 0.5178, 0.9636], ["O", 0.1424, 0.7239, 0.6713], ["O", 0.865, 0.7099, 0.9638], ["N", 0.7319, 0.9989, 0.9723], ["O", 0.9771, 0.9688, 0.8093], ["O", 0.8199, 0.1456, 0.6287], ["Zr", 0.0426, 0.4577, 0.7392], ["O", 0.8432, 0.4783, 0.6729], ["Si", 0.7716, 0.0513, 0.9379], ["O", 0.528, 0.1661, 0.8563], ["Si", 0.9111, 0.3269, 0.9339], ["O", 0.4799, 0.8998, 0.7546], ["N", 0.9897, 0.4837, 0.7809], ["Si", 0.0442, 0.9288, 0.7805], ["O", 0.947, 0.83, 0.6688], ["O", 0.0493, 0.9112, 0.9245], ["N", 0.2602, 0.0411, 0.8826], ["O", 0.4629, 0.1728, 0.7687], ["O", 0.0538, 0.7809, 0.8701], ["Si", 0.0112, 0.772, 0.9438], ["Si", 0.4934, 0.1752, 0.9497], ["O", 0.4487, 0.7948, 0.8427], ["Zr", 0.5263, 0.8295, 0.6497], ["N", 0.6428, 0.3623, 0.6313], ["Si", 0.0998, 0.6657, 0.7778], ["O", 0.2009, 0.512, 0.6738], ["O", 0.1997, 0.2327, 0.8361], ["O", 0.4681, 0.3357, 0.8192], ["O", 0.8369, 0.6478, 0.6282], ["N", 0.3281, 0.6886, 0.6307], ["O", 0.1493, 0.3268, 0.6307], ["O", 0.1732, 0.1836, 0.9169], ["N", 0.8493, 0.4975, 0.873], ["O", 0.1479, 0.8151, 0.965], ["Si", 0.1077, 0.1915, 0.9473], ["O", 0.754, 0.9303, 0.9155], ["Si", 0.8569, 0.8967, 0.6499], ["Zr", 0.8751, 0.2887, 0.8063], ["O", 0.5111, 0.9942, 0.6301], ["O", 0.1802, 0.2358, 0.6809], ["O", 0.0215, 0.23, 0.7962]]}, "definitions": "The barrier for holes is the channel's valence edge less the insulator's, and that for electrons is the insulator's conduction edge less the channel's. By our own rule, the glass's valence edge passes over one filled level for every 20 anions, which in oxides usually puts it 0.2 to 0.7 eV under the highest, and with nitrogen can put it further. Its conduction edge passes over up to as many empty levels that are spread over fewer than ten atoms.", "run_times": ["r²SCAN and HSE06 on the channel's crystal (8 atoms): 8 s on 16 vCPUs (Intel Xeon).", "melt, quench and vibrations of the glass with PET-MAD, 6 runs (113 atoms): 1,919 to 2,531 s each on 4 vCPUs (AMD EPYC).", "r²SCAN relaxation of the glass in the DFT code, 6 runs (113 atoms): 293 to 877 s each on 16 vCPUs (Intel Xeon).", "levels of the glass in the DFT code, once with HSE06 and twice with dielectric-dependent PBE0, 6 runs (113 atoms): 265 to 465 s each on 16 vCPUs (Intel Xeon).", "melt and quench of the insulator on the channel with PET-MAD, 10 runs (289 atoms): 827 to 1,871 s each on 16 vCPUs (AMD EPYC, Intel Xeon).", "r²SCAN relaxation of the stack in the DFT code, 10 runs (385 atoms): 157 to 227 s each on 16 vCPUs (AMD EPYC, Intel Xeon)."]}